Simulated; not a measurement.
{"material": "Pnma NiGe(101) on Pm-3m ScAl₃(110)", "family": "joints between two conductors", "design": {"substrate": "ScAl3", "film": "NiGe", "fit": 1}, "method": "One abrupt interface between two stoichiometric slabs in vacuum, at 0 K, with the film strained to the substrate. Indices are on the axes of each space group's standard setting. Each crystal was relaxed beforehand in r²SCAN+rVV10 in VASP. The learned potential PET-MAD ranked its faces and endings, and with D3 chose the arrangement, and but for magnetic metals and some other magnets set the film's thinning and inner displacements and each slab's far face, which DFT holds as they are. r²SCAN+rVV10 in our DFT code (PAW, 480 eV, dipole correction) relaxed up to 6 Å on each side of the interface, and the same atoms of each slab alone, for up to three pairs of endings. The values are those of the pair with the highest work of separation less the cost of its two cuts, which is the potential's less what the bare slabs gain in DFT.", "check_against_measurements": {"summary": "The works were compared with published values for 30 pairs. The 6 pairs of solid elements, whose values rest on estimated surface energies, were 0.27 J/m² off (root mean square), but the 24 of a metal on a carbide, nitride or boride, mostly measured as liquid drops and then raised by 28% (the median by which the solid metals' calculated surface energies exceed their liquids' measured surface tensions), were 1.3 J/m² too high on average, and their differences hardly beat predicting none (1.15 against 1.26 J/m²). The work functions of 41 faces, nearly all of elements, were 0.31 eV off, and 0.11 eV too low on average. Works between other compounds, and the distance, are unchecked. About a fifth of the library was added after this comparison: most of its magnets, ordered alloys and semimetals, every crystal of over 24 atoms, and those with Pr, Nd or a noble gas.", "properties": {"work of separation": {"bar": "missed, with an error in a change of 1.18 J/m², against a bar of 0.45 and 1.44 for predicting no change", "least_change_taken_as_resolved": "1.45 J/m²"}, "contact potential": {"bar": "missed, with an error in a change of 0.41 eV, against a bar of 0.30 and 0.82 for predicting no change", "least_change_taken_as_resolved": "0.45 eV"}}}, "warnings": ["Nothing tests how far the two crystals would react in time, or whether this interface could be grown. Other faces, endings or oxygen contents can give very different values."], "caution": "Some of these results are doubtful; see the notes after them.", "substrate": {"formula": "ScAl3", "space_group": "Pm-3m", "lattice_lengths_A": [4.079, 4.079, 4.079], "face": "(110)", "cells_in_the_ending": 1, "outer_planes_before_relaxing": "ScAl, Al₂ at 1.4 Å, ScAl at 2.9 Å", "on_the_relaxed_bare_face": "each element's outermost atom lies at a depth of 0.0 Å for Sc and 0.0 Å for Al", "bare_work_function_eV": 3.58}, "film": {"formula": "NiGe", "space_group": "Pnma", "lattice_lengths_A": [5.315, 3.426, 5.777], "face": "(101)", "cells_in_the_ending": 1, "outer_planes_before_relaxing": "Ge, Ni₂Ge at 0.8 Å, Ni₂Ge at 2.3 Å", "on_the_relaxed_bare_face": "each element's outermost atom lies at a depth of 0.0 Å for Ge and 0.7 Å for Ni", "note": "The lattice lengths are the unstrained crystal's, and the bare levels the strained film's.", "bare_work_function_eV": 4.75}, "fit": "5 cells of NiGe(101) on 6 of ScAl₃(110), with [10-1] along [001], in 141.2 Å² and 216 atoms; the film is strained by +3.9% and +1.1% in the plane and −1.0% along its normal", "values": {"work_of_separation_J_per_m2": 2.7, "shortest_distance_across_A": 2.33, "contact_potential_eV": 1.16}, "standard_errors": {"work_of_separation_J_per_m2": 0.01, "contact_potential_eV": 0.01, "shortest_distance_across_A": 0.04}, "definitions": {"work_of_separation_J_per_m2": "The energy to part the interface into two relaxed slabs, with the film still strained.", "shortest_distance_across_A": "The shortest distance between an atom of the substrate and one of the film.", "contact_potential_eV": "The film's work function less the substrate's, on the bare faces that join.", "standard_errors": "Rough allowances for tied endings, a field in a slab, charge in r²SCAN's bands or a semimetal's gap on the k-mesh. They aren't statistical, and leave out the method's own error."}, "search": ["the learned potential PET-MAD, with D3's dispersion, relaxed 32 placings of 4 pairs of endings, and has a work of separation of 3.02 J/m² for this one", "ScAl₃ ends, before relaxing and in one cell of its face, in ScAl, Al₂ at 1.4 Å, ScAl at 2.9 Å", "NiGe ends, before relaxing and in one cell of its face, in Ge, Ni₂Ge at 0.8 Å, Ni₂Ge at 2.3 Å"], "other_endings": ["in the same DFT with NiGe ending in Ni₂Ge, Ge at 0.8 Å, Ge at 1.6 Å, Ni₂Ge at 2.4 Å, which ranks 0.05 J/m² behind: contact potential +1.14 eV and work of separation 2.68 J/m², with a bare work function of 4.73 eV for NiGe and Ge–Al nearest across (its joined cell's furthest atom, of Al, moved 0.56 Å)", "in the same DFT with ScAl₃ ending in Al₂, ScAl at 1.4 Å, Al₂ at 2.9 Å, which ranks 0.24 J/m² behind: contact potential +0.66 eV and work of separation 2.47 J/m², with a bare work function of 4.09 eV for ScAl₃ and Ni–Al nearest across (its joined cell's furthest atom, of Ni, moved 0.39 Å; less sure, for a rearranged bare slab)", "another pair of endings ties with the first, in this ranking or in the potential's alone, so its values could have come first"], "bonding": "shortest distance across 2.33 Å (Ni–Al, the film's atom first); contacts within 1.17 times their covalent radii and 0.7 Å of both atoms' shortest: Ni–Al 6.4 per nm² at 2.33–2.83 Å, Ni–Sc 5.0 per nm² at 2.46–2.76 Å, Ge–Al 2.1 per nm² at 2.69–2.80 Å, Ge–Sc 12.7 per nm² at 2.72–3.34 Å", "structure": {"cell_A": [[8.159, 0.0, 0.0], [0.0, 17.308, 0.0], [0.0, 0.0, 35.84]], "symbols": "Al Al Sc Al Al Al Sc Al Al Al Sc Al Al Al Sc Al Al Al Sc Al Al Al Sc Al Al Al Sc Al Al Al Sc Al Al Al Sc Al Al Al Sc Al Al Al Sc Al Al Al Sc Al Al Al Sc Al Al Al Sc Al Al Al Sc Al Al Al Sc Al Al Al Sc Al Al Al Sc Al Al Al Sc Al Al Al Sc Al Al Al Sc Al Al Al Sc Al Al Al Sc Al Al Al Sc Al Ge Ge Ni Ni Ni Ni Ge Ge Ge Ge Ni Ni Ni Ni Ge Ge Ge Ge Ni Ni Ni Ni Ge Ge Ge Ge Ni Ni Ni Ni Ge Ge Ge Ge Ni Ni Ni Ni Ge Ge Ge Ge Ni Ni Ni Ni Ge Ge Ge Ge Ni Ni Ni Ni Ge Ge Ge Ge Ni Ni Ni Ni Ge Ge Ge Ge Ni Ni Ni Ni Ge Ge Ge Ge Ni Ni Ni Ni Ge Ge Ge Ge Ni Ni Ni Ni Ge Ge Ge Ge Ni Ni Ni Ni Ge Ge Ge Ge Ni Ni Ni Ni Ge Ge Ge Ge Ni Ni Ni Ni Ge Ge Ge Ge Ni Ni Ni Ni Ge Ge", "substrate_atoms": 96, "positions_from_the_learned_potential_A": [[2.04, 1.38, 6.85], [2.04, 4.39, 6.85], [8.16, 2.88, 8.27], [8.15, 17.31, 8.04], [2.04, 4.34, 9.66], [2.04, 1.43, 9.66], [8.16, 0.0, 11.11], [8.16, 2.88, 11.13], [2.03, 1.44, 12.57], [2.03, 4.33, 12.59], [8.14, 2.88, 14.08], [8.16, 17.3, 13.99], [2.0, 4.32, 15.49], [2.01, 1.42, 15.41], [0.03, 17.18, 16.9], [8.1, 2.75, 17.1], [2.04, 7.14, 6.85], [2.04, 10.16, 6.85], [8.16, 8.65, 8.27], [8.15, 5.77, 8.04], [2.04, 10.11, 9.66], [2.04, 7.2, 9.66], [8.16, 5.77, 11.11], [8.16, 8.65, 11.13], [2.03, 7.2, 12.59], [2.03, 10.1, 12.56], [0.0, 8.66, 14.07], [0.0, 5.77, 14.07], [2.03, 10.14, 15.42], [2.01, 7.23, 15.49], [8.09, 5.79, 17.12], [8.13, 8.8, 17.08], [2.04, 12.91, 6.85], [2.04, 15.93, 6.85], [8.16, 14.42, 8.27], [8.15, 11.54, 8.04], [2.04, 15.88, 9.66], [2.04, 12.97, 9.66], [8.16, 11.54, 11.11], [8.16, 14.42, 11.13], [2.04, 12.97, 12.56], [2.04, 15.87, 12.54], [8.16, 14.43, 13.95], [0.01, 11.54, 13.98], [2.04, 15.84, 15.36], [2.05, 13.0, 15.43], [8.13, 11.63, 16.88], [8.14, 14.4, 16.75], [6.12, 1.38, 6.85], [6.12, 4.39, 6.85], [4.08, 2.88, 8.27], [4.07, 17.31, 8.04], [6.12, 4.34, 9.66], [6.12, 1.43, 9.66], [4.08, 0.0, 11.11], [4.08, 2.88, 11.13], [6.13, 1.44, 12.58], [6.13, 4.34, 12.59], [4.09, 2.88, 14.01], [4.07, 17.3, 13.96], [6.15, 4.32, 15.49], [6.14, 1.37, 15.48], [4.0, 17.28, 16.8], [4.11, 2.86, 16.77], [6.12, 7.14, 6.85], [6.12, 10.16, 6.85], [4.08, 8.65, 8.27], [4.07, 5.77, 8.04], [6.12, 10.11, 9.66], [6.12, 7.2, 9.66], [4.08, 5.77, 11.11], [4.08, 8.65, 11.13], [6.13, 7.2, 12.59], [6.13, 10.1, 12.57], [4.08, 8.66, 14.0], [4.07, 5.77, 13.98], [6.15, 10.14, 15.44], [6.15, 7.22, 15.48], [4.1, 5.77, 16.76], [4.14, 8.68, 16.76], [6.12, 12.91, 6.85], [6.12, 15.93, 6.85], [4.08, 14.42, 8.27], [4.07, 11.54, 8.04], [6.12, 15.88, 9.66], [6.12, 12.97, 9.66], [4.08, 11.54, 11.11], [4.08, 14.42, 11.13], [6.12, 12.97, 12.55], [6.12, 15.88, 12.57], [4.09, 14.42, 13.99], [4.08, 11.54, 13.96], [6.11, 15.86, 15.43], [6.12, 12.97, 15.37], [4.1, 11.53, 16.79], [4.2, 14.36, 16.93], [3.28, 16.21, 28.99], [7.99, 16.21, 28.38], [1.56, 0.64, 28.29], [5.58, 16.21, 28.1], [7.29, 0.64, 26.83], [3.16, 16.22, 26.67], [4.88, 0.64, 26.71], [1.55, 0.64, 26.01], [7.54, 16.21, 25.19], [4.23, 16.21, 24.5], [5.93, 0.64, 24.46], [1.84, 16.22, 24.39], [3.66, 0.62, 22.89], [7.74, 16.19, 22.85], [1.26, 0.63, 22.83], [6.11, 0.64, 22.13], [3.96, 16.25, 21.22], [0.61, 16.4, 20.58], [2.27, 0.82, 20.64], [6.44, 16.27, 20.49], [8.03, 1.13, 19.15], [4.38, 15.81, 19.0], [5.76, 0.67, 18.8], [2.06, 1.2, 18.29], [3.28, 2.36, 28.99], [7.99, 2.37, 28.38], [1.56, 4.1, 28.29], [5.58, 2.37, 28.1], [7.29, 4.1, 26.83], [3.16, 2.37, 26.67], [4.88, 4.1, 26.71], [1.55, 4.1, 26.01], [7.54, 2.37, 25.19], [4.23, 2.37, 24.5], [5.93, 4.1, 24.46], [1.84, 2.37, 24.39], [3.62, 4.08, 22.97], [7.66, 2.37, 22.91], [1.24, 4.12, 22.85], [6.08, 4.12, 22.15], [3.96, 2.41, 21.33], [0.57, 2.51, 20.83], [2.31, 4.15, 20.65], [6.28, 2.43, 20.51], [8.08, 4.0, 19.13], [3.96, 2.38, 19.03], [5.74, 4.16, 18.72], [2.25, 4.24, 18.3], [3.28, 5.82, 28.99], [7.99, 5.83, 28.38], [1.56, 7.56, 28.29], [5.58, 5.83, 28.1], [7.29, 7.56, 26.83], [3.16, 5.83, 26.67], [4.88, 7.56, 26.71], [1.55, 7.56, 26.01], [7.54, 5.83, 25.19], [4.23, 5.83, 24.5], [5.93, 7.56, 24.46], [1.84, 5.83, 24.39], [3.64, 7.58, 22.96], [7.7, 5.83, 22.88], [1.26, 7.54, 22.84], [6.1, 7.55, 22.15], [3.96, 5.82, 21.44], [0.56, 5.82, 20.61], [2.33, 7.48, 20.65], [6.37, 5.82, 20.5], [8.11, 7.64, 19.15], [3.99, 5.85, 19.21], [5.78, 7.48, 18.71], [2.26, 7.4, 18.29], [3.28, 9.29, 28.99], [7.99, 9.29, 28.38], [1.56, 11.02, 28.29], [5.58, 9.29, 28.1], [7.29, 11.02, 26.83], [3.16, 9.29, 26.67], [4.88, 11.02, 26.71], [1.55, 11.02, 26.01], [7.54, 9.29, 25.19], [4.23, 9.29, 24.5], [5.93, 11.02, 24.46], [1.84, 9.29, 24.39], [3.68, 11.04, 22.87], [7.7, 9.3, 22.91], [1.3, 11.04, 22.77], [6.13, 11.01, 22.14], [3.97, 9.26, 21.32], [0.64, 9.16, 20.83], [2.35, 10.92, 20.54], [6.34, 9.23, 20.52], [8.12, 10.55, 19.16], [4.04, 9.24, 19.02], [5.84, 10.94, 18.83], [2.11, 10.39, 18.22], [3.28, 12.75, 28.99], [7.99, 12.75, 28.38], [1.56, 14.48, 28.29], [5.58, 12.75, 28.1], [7.29, 14.48, 26.83], [3.16, 12.76, 26.67], [4.88, 14.48, 26.71], [1.55, 14.49, 26.01], [7.54, 12.75, 25.19], [4.23, 12.75, 24.5], [5.93, 14.48, 24.46], [1.84, 12.75, 24.39], [3.7, 14.49, 22.85], [7.79, 12.76, 22.83], [1.32, 14.48, 22.71], [6.15, 14.46, 22.1], [3.93, 12.75, 21.21], [0.73, 12.67, 20.41], [2.39, 14.54, 20.48], [6.54, 12.66, 20.52], [0.27, 14.58, 19.06], [4.43, 12.96, 18.99], [6.2, 14.42, 18.86], [2.18, 15.6, 18.22]], "relaxed_positions_A": [[2.04, 1.38, 6.85], [2.04, 4.39, 6.85], [8.16, 2.88, 8.27], [8.15, 17.31, 8.04], [2.04, 4.34, 9.66], [2.04, 1.43, 9.66], [8.16, 0.0, 11.11], [8.16, 2.88, 11.13], [2.02, 1.44, 12.58], [2.03, 4.33, 12.59], [8.15, 2.88, 14.08], [8.15, 17.31, 14.01], [2.01, 4.31, 15.51], [2.01, 1.42, 15.43], [0.01, 17.18, 16.93], [8.11, 2.75, 17.12], [2.04, 7.14, 6.85], [2.04, 10.16, 6.85], [8.16, 8.65, 8.27], [8.15, 5.77, 8.04], [2.04, 10.11, 9.66], [2.04, 7.2, 9.66], [8.16, 5.77, 11.11], [8.16, 8.65, 11.13], [2.03, 7.21, 12.59], [2.03, 10.1, 12.57], [0.0, 8.65, 14.08], [-0.0, 5.77, 14.07], [2.03, 10.13, 15.44], [2.02, 7.23, 15.5], [8.07, 5.78, 17.13], [8.13, 8.78, 17.09], [2.04, 12.91, 6.85], [2.04, 15.93, 6.85], [8.16, 14.42, 8.27], [8.15, 11.54, 8.04], [2.04, 15.88, 9.66], [2.04, 12.97, 9.66], [8.16, 11.54, 11.11], [8.16, 14.42, 11.13], [2.04, 12.96, 12.57], [2.04, 15.87, 12.55], [8.15, 14.42, 13.97], [0.01, 11.54, 14.01], [2.03, 15.84, 15.37], [2.05, 13.01, 15.47], [8.12, 11.64, 16.93], [8.11, 14.4, 16.77], [6.12, 1.38, 6.85], [6.12, 4.39, 6.85], [4.08, 2.88, 8.27], [4.07, 17.31, 8.04], [6.12, 4.34, 9.66], [6.12, 1.43, 9.66], [4.08, 0.0, 11.11], [4.08, 2.88, 11.13], [6.13, 1.44, 12.59], [6.13, 4.34, 12.59], [4.08, 2.87, 14.03], [4.06, 17.3, 13.98], [6.13, 4.34, 15.47], [6.13, 1.38, 15.48], [4.01, 17.29, 16.84], [4.14, 2.87, 16.79], [6.12, 7.14, 6.85], [6.12, 10.16, 6.85], [4.08, 8.65, 8.27], [4.07, 5.77, 8.04], [6.12, 10.11, 9.66], [6.12, 7.2, 9.66], [4.08, 5.77, 11.11], [4.08, 8.65, 11.13], [6.13, 7.2, 12.59], [6.13, 10.11, 12.59], [4.08, 8.67, 14.02], [4.07, 5.77, 13.99], [6.14, 10.14, 15.44], [6.13, 7.19, 15.45], [4.1, 5.77, 16.8], [4.16, 8.66, 16.79], [6.12, 12.91, 6.85], [6.12, 15.93, 6.85], [4.08, 14.42, 8.27], [4.07, 11.54, 8.04], [6.12, 15.88, 9.66], [6.12, 12.97, 9.66], [4.08, 11.54, 11.11], [4.08, 14.42, 11.13], [6.12, 12.97, 12.56], [6.11, 15.88, 12.57], [4.08, 14.42, 14.0], [4.06, 11.54, 13.98], [6.1, 15.87, 15.43], [6.11, 12.95, 15.37], [4.1, 11.52, 16.86], [4.22, 14.35, 16.95], [3.38, 16.22, 29.04], [8.09, 16.22, 28.42], [1.66, 0.64, 28.33], [5.68, 16.22, 28.14], [7.39, 0.65, 26.87], [3.26, 16.22, 26.72], [4.99, 0.65, 26.76], [1.65, 0.65, 26.06], [7.64, 16.22, 25.23], [4.33, 16.22, 24.55], [6.03, 0.64, 24.5], [1.94, 16.22, 24.43], [3.68, 0.63, 22.94], [7.76, 16.2, 22.91], [1.29, 0.65, 22.88], [6.12, 0.66, 22.17], [4.0, 16.25, 21.28], [0.65, 16.38, 20.64], [2.29, 0.81, 20.68], [6.48, 16.29, 20.54], [8.04, 1.06, 19.23], [4.38, 15.82, 19.04], [5.76, 0.65, 18.86], [2.04, 1.2, 18.3], [3.38, 2.37, 29.04], [8.09, 2.37, 28.42], [1.66, 4.1, 28.33], [5.68, 2.38, 28.14], [7.39, 4.11, 26.87], [3.26, 2.38, 26.72], [4.99, 4.11, 26.76], [1.65, 4.11, 26.06], [7.64, 2.38, 25.23], [4.33, 2.37, 24.55], [6.03, 4.11, 24.5], [1.94, 2.38, 24.43], [3.66, 4.08, 23.02], [7.69, 2.38, 22.98], [1.28, 4.12, 22.9], [6.1, 4.12, 22.18], [3.99, 2.41, 21.37], [0.57, 2.52, 20.87], [2.33, 4.13, 20.69], [6.3, 2.43, 20.54], [8.06, 4.0, 19.16], [3.96, 2.37, 19.05], [5.71, 4.14, 18.79], [2.22, 4.26, 18.34], [3.38, 5.83, 29.04], [8.09, 5.84, 28.42], [1.66, 7.57, 28.33], [5.68, 5.84, 28.14], [7.39, 7.57, 26.87], [3.26, 5.84, 26.72], [4.99, 7.57, 26.76], [1.65, 7.57, 26.06], [7.64, 5.84, 25.23], [4.33, 5.84, 24.55], [6.03, 7.57, 24.5], [1.94, 5.84, 24.43], [3.67, 7.59, 23.01], [7.72, 5.84, 22.93], [1.29, 7.55, 22.89], [6.11, 7.54, 22.18], [3.97, 5.83, 21.5], [0.58, 5.82, 20.63], [2.34, 7.5, 20.69], [6.37, 5.82, 20.52], [8.08, 7.63, 19.18], [3.96, 5.84, 19.26], [5.75, 7.5, 18.8], [2.22, 7.36, 18.33], [3.38, 9.29, 29.04], [8.09, 9.3, 28.42], [1.66, 11.03, 28.33], [5.68, 9.3, 28.14], [7.39, 11.03, 26.87], [3.26, 9.3, 26.72], [4.99, 11.03, 26.76], [1.65, 11.03, 26.06], [7.64, 9.3, 25.23], [4.33, 9.3, 24.55], [6.03, 11.03, 24.5], [1.94, 9.3, 24.43], [3.71, 11.05, 22.92], [7.71, 9.29, 22.96], [1.33, 11.04, 22.8], [6.15, 11.02, 22.17], [4.0, 9.27, 21.36], [0.64, 9.16, 20.86], [2.35, 10.93, 20.56], [6.36, 9.23, 20.56], [8.12, 10.62, 19.24], [4.04, 9.26, 19.05], [5.83, 10.97, 18.92], [2.07, 10.33, 18.22], [3.38, 12.75, 29.04], [8.09, 12.76, 28.42], [1.66, 14.49, 28.33], [5.68, 12.76, 28.14], [7.39, 14.49, 26.87], [3.26, 12.76, 26.72], [4.99, 14.49, 26.76], [1.65, 14.49, 26.06], [7.64, 12.76, 25.23], [4.33, 12.76, 24.55], [6.03, 14.49, 24.5], [1.94, 12.76, 24.43], [3.74, 14.48, 22.9], [7.82, 12.77, 22.9], [1.35, 14.49, 22.76], [6.18, 14.46, 22.14], [3.93, 12.76, 21.23], [0.77, 12.71, 20.45], [2.39, 14.58, 20.53], [6.59, 12.67, 20.56], [0.29, 14.61, 19.07], [4.47, 13.0, 19.02], [6.22, 14.46, 18.95], [2.19, 15.61, 18.22]], "largest_force_eV_per_A": 0.041}, "notes_on_the_results": {"warnings": ["Alone, the slab of NiGe has rearranged, moving an atom of Ge by 1.5 Å. Its bare levels are that slab's, and the work is measured against it."]}, "run_times": ["structure search with the learned potential PET-MAD and D3 (216 atoms): 463 s on 16 vCPUs (AMD EPYC).", "r²SCAN+rVV10 relaxation of a slab in our DFT code, 7 runs (96 to 216 atoms): 55 to 1,384 s each on 16 vCPUs (Intel Xeon).", "r²SCAN+rVV10 single point of a slab in our DFT code, 7 runs (96 to 216 atoms): 32 to 626 s each on 16 vCPUs (Intel Xeon)."]}